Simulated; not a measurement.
{"formula": "BaLa2MnS5", "space_group": "I4/mcm", "property": "surface energy and band edges", "of": {"face": "(1 1 2)", "termination": "half a plane of Mn2S2, with S at 0.32 Å beneath it as cut"}, "method": {"name": "r²SCAN on a slab, with HSE06 for the band edges that are marked so", "program": "dft", "known_error": "Magnets with a gap are untested, and on ten faces of other crystals ionisation energies were on average 0.8 eV too low in r²SCAN and 0.4 eV off in HSE06, and up to 1.7 and 1.1 too low."}, "notes": ["The slab was started in the crystal's magnetic order, and no other was tried at the face.", "The moments are sizes, for each element's outermost atoms, however deep those lie. Each is within a sphere whose radius is about 0.4 of its atom's shortest bond, so a change in that bond at the face changes the value by that alone.", "The cut leaves half of one plane on each side, and a face that ends in a whole plane can have very different values.", "The cut breaks 9.9 La–S (2.82 to 3.14 Å), 5.9 Ba–S (3.44 to 3.45 Å) and 2.0 Mn–S (2.34 Å) bonds per nm², for the two new faces together.", "The slab's atoms weren't shaken in DFT, so any distortion that orders the orbitals at the face may have been missed. In our tests with a U on six faces whose ions have a choice of orbitals, shaking lowered two surface energies, by 12 and 23%.", "The slab is bare and stoichiometric. A learned potential (PET-OMat) chose its cut and starting positions, from which r²SCAN relaxed it, with its middle held. A reconstruction may have been missed.", "The remaining notes are on the crystal's structure and ground state.", "r²SCAN can choose the wrong magnetic order, or give one to a crystal that really has none."], "caution": "The crystal's structure or ground state is in some doubt; see the notes after the results.", "structure": {"cell": {"a": 8.023, "c": 13.817}, "sites": [["Ba", "4a", 0, 0, 0.25], ["La", "8h", 0.1627, 0.6627, 0], ["Mn", "4b", 0, 0.5, 0.25], ["S", "4c", 0, 0, 0], ["S", "16l", 0.1514, 0.6514, 0.3646]], "relaxed_in": "r²SCAN", "starting_structure": "a measured one from the Crystallography Open Database", "slab": {"atoms": 90, "thickness_A": 21.9, "surface_cell": {"a": 8.94, "b": 11.35, "gamma": 90.0}}}, "values": {"surface_energy_J_per_m2": 0.65, "ionisation_energy_eV": 5.22, "electron_affinity_eV": 3.63, "ionisation_energy_hse06_eV": 5.72, "electron_affinity_hse06_eV": 3.47, "gap_at_face_eV": 1.59, "tensile_surface_stress_averaged_over_directions_N_per_m": 0.3, "outer_atoms_move_out_from_slab_middle_A": {"S": -0.28, "Mn": -0.32}, "moment_within_spheres_of_topmost_atoms_μB": {"Mn": 4.04}, "their_moment_within_spheres_in_the_crystal_μB": {"Mn": 3.99}}, "ground_state": {"method": "r²SCAN", "program": "dft", "energy_above_hull_meV_per_atom": 0, "magnetic_order": "antiferromagnetic"}, "notes_on_the_results": {"notes": ["The remaining notes are on the crystal's structure and ground state.", "Without a U, the gap in r²SCAN of a compound with moments on an open d shell can be several times too narrow."]}, "run_times": {"this_property": ["The learned potential PET-OMat, first guess at the structure, which DFT may not use (18 atoms): 13 s on 4 vCPUs (AMD EPYC).", "The learned potential PET-OMat, screening and relaxations of candidate slabs, 3 runs (at most 96 atoms): from 68 s (1 face) to 5.3 min (12 faces) on 16 vCPUs, summing to 7.7 min.", "r²SCAN relaxation in a fixed cell, 8 runs (spin-polarised, cell with vacuum): from 35 s (36 atoms, 4 k-points, 5 steps) to 3.8 min (108 atoms, 4 k-points, 5 steps) on 16 vCPUs (AMD EPYC), summing to 17 min.", "r²SCAN single point, 14 runs (spin-polarised): from 26 s (36 atoms, 4 k-points, cell with vacuum) to 3.4 min (108 atoms, 6 k-points, cell with vacuum) on 16 vCPUs (AMD EPYC), summing to 17 min.", "r²SCAN single point, 3 runs (18 atoms, spin-polarised): from 47 s (36 k-points) to 57 s (30 k-points) on 4 vCPUs (AMD EPYC), summing to 2.7 min.", "r²SCAN single point with band energies, 4 runs (spin-polarised, cell with vacuum): from 2.6 min (54 atoms, 9 k-points, bands at 20 k-points) to 9.3 min (108 atoms, 6 k-points, bands at 17 k-points) on 16 vCPUs (AMD EPYC), summing to 23 min.", "r²SCAN single point with band energies (18 atoms, 16 k-points, bands at 1 k-point, spin-polarised): 16 s on 4 vCPUs (AMD EPYC).", "HSE06 single point with band energies (18 atoms, 16 k-points, bands at 3 k-points, spin-polarised): 55 s on 16 vCPUs (AMD EPYC).", "HSE06 single point, 4 runs (spin-polarised, cell with vacuum): from 75 s (36 atoms, 4 k-points) to 5.8 min (54 atoms, 4 k-points) on 16 vCPUs (AMD EPYC), summing to 17 min.", "Together these used 22 vCPU-hours.", "These runs were for 4 cuts of its faces together."]}}